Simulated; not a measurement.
{"formula": "Sr2InTaO6", "space_group": "Fm-3m", "property": "phonon spectrum", "method": {"name": "harmonic phonons by finite displacements in r²SCAN", "program": "Our DFT code for the forces and phonopy 4.13 for the interpolation, with our own scripts for the force constants and sums", "known_error": "In our tests of r²SCAN, 11 of 136 crystals with a measured structure had an imaginary mode, and in 7 crystals whose lowest mode was at 20i to 73i cm⁻¹, VASP's lay within 9 cm⁻¹ of it."}, "notes": ["The force constants are from frozen waves at 8 distinct wavevectors, on a superlattice that is at least 23 Å across.", "The LO–TO splitting is from Born charges and ε∞ found by perturbation theory in our DFT code with r²SCAN.", "The zone's boundary is listed only where a wave doubles the cell.", "The dispersion's lines are in the reciprocal axes of the conventional cell, and run from Γ up to the wave that doubles the primitive cell. At ζ = 0 the longitudinal modes have their shift for that direction.", "A negative frequency is an imaginary one.", "The values leave out spin–orbit coupling.", "The remaining notes are on the crystal's structure and ground state.", "In a wide-gap oxide of Ti, V, Nb, Ta, Mo or W, the gap in r²SCAN is typically 0 to 15% below the measured edge of absorption, by our tests.", "With spin–orbit coupling a gap in r²SCAN is usually too narrow, so it needn't be nearer the real one than the gap without."], "caution": "Some of these results are doubtful; see the notes after them.", "structure": {"cell": {"a": 8.174}, "sites": [["Sr", "8c", 0.25, 0.25, 0.25], ["In", "4a", 0, 0, 0], ["Ta", "4b", 0.5, 0.5, 0.5], ["O", "24e", 0.2589, 0, 0]], "relaxed_in": "r²SCAN", "starting_structure": "a calculated one from the Materials Project"}, "values": {"has_imaginary_modes": true, "most_imaginary_frequency_cm-1": -168, "most_imaginary_at": "Γ", "highest_frequency_cm-1": 877, "optical_frequencies_at_gamma_cm-1": [-168, -168, -168, 55, 55, 55, 88, 88, 88, 169, 169, 169, 221, 221, 221, 257, 257, 257, 388, 388, 388, 625, 625, 644, 644, 644, 877], "frequencies_at_zone_boundary_cm-1": {"X": [-156, 57, 57, 62, 62, 71, 84, 84, 120, 151, 186, 186, 186, 186, 207, 209, 213, 213, 314, 314, 331, 331, 403, 410, 629, 638, 638, 639, 789, 853], "L": [-64, 23, 23, 58, 58, 76, 78, 78, 84, 84, 93, 102, 170, 214, 216, 216, 217, 217, 300, 300, 350, 350, 392, 408, 568, 568, 681, 681, 806, 864]}, "dispersion_cm-1": {"(ζ, 0, 0)": {"ζ = 0": [-168, -168, -168, 0, 0, 0, 55, 55, 88, 88, 88, 129, 169, 169, 169, 221, 221, 250, 257, 257, 388, 388, 388, 388, 625, 625, 644, 644, 781, 877], "ζ = 1/2": [-162, -74, -74, 52, 52, 67, 67, 80, 84, 84, 114, 159, 189, 189, 191, 204, 224, 224, 274, 274, 369, 369, 394, 399, 627, 627, 641, 641, 786, 868], "ζ = 1": [-156, 57, 57, 62, 62, 71, 84, 84, 120, 151, 186, 186, 186, 186, 207, 209, 213, 213, 314, 314, 331, 331, 403, 410, 629, 638, 638, 639, 789, 853]}, "(ζ, ζ, 0)": {"ζ = 0": [-168, -168, -168, 0, 0, 0, 55, 55, 88, 88, 88, 129, 169, 169, 169, 221, 221, 250, 257, 257, 388, 388, 388, 388, 625, 625, 644, 644, 781, 877], "ζ = 1/2": [-91, -41, -32, 58, 59, 76, 77, 83, 85, 98, 103, 153, 156, 204, 211, 213, 226, 257, 281, 282, 347, 358, 401, 401, 568, 629, 640, 681, 800, 862], "ζ = 1": [-156, 57, 57, 62, 62, 71, 84, 84, 120, 151, 186, 186, 186, 186, 207, 209, 213, 213, 314, 314, 331, 331, 403, 410, 629, 638, 638, 639, 789, 853]}, "(ζ, ζ, ζ)": {"ζ = 0": [-168, -168, -168, 0, 0, 0, 55, 55, 88, 88, 88, 129, 169, 169, 169, 221, 221, 250, 257, 257, 388, 388, 388, 388, 625, 625, 644, 644, 781, 877], "ζ = 1/4": [-139, -122, -122, 48, 48, 72, 72, 79, 83, 83, 102, 122, 147, 196, 196, 231, 231, 240, 261, 261, 375, 375, 388, 400, 590, 590, 669, 669, 792, 871], "ζ = 1/2": [-64, 23, 23, 58, 58, 76, 78, 78, 84, 84, 93, 102, 170, 214, 216, 216, 217, 217, 300, 300, 350, 350, 392, 408, 568, 568, 681, 681, 806, 864]}}, "density_of_states": {"bin_width_cm-1": 50, "percent_of_modes": [2, 22, 9, 7, 12, 6, 6, 5, 4, 0, 0, 3, 5, 5, 0, 2, 1, 3], "percent_imaginary": 6.0}, "mean_frequency_cm-1": null, "zero_point_energy_meV_per_atom": null, "vibrational_entropy_J_per_K_mol_atoms": null, "isochoric_heat_capacity_J_per_K_mol_atoms": null}, "ground_state": {"method": "r²SCAN", "program": "our DFT code", "energy_above_hull_meV_per_atom": 38, "magnetic_order": "none"}, "notes_on_the_results": {"notes": ["There are imaginary modes at 8 of the 8 wavevectors that were calculated. The lowest calculated mode is 168i cm⁻¹ at Γ. It has 100% of its kinetic energy on O. O moves furthest. So the crystal would distort at 0 K, unless zero-point motion prevents it. Heat can make such a structure stable, which harmonic phonons can't show.", "The optical frequencies at Γ are without the shift of the longitudinal modes, which takes none above the highest.", "The sums over the modes don't count as values, since they need every mode to be real. With every imaginary mode, which is 6.0% of all, taken as a real one of the same size, the sums over the zone give a mean frequency of 286 cm⁻¹, a zero-point energy of 53.2 meV per atom, and at 298 K an entropy of 28.4 and a heat capacity of 20.5 J/(K·mol of atoms). The lowest gap in the spectrum runs from 410 to 568 cm⁻¹.", "The remaining notes are on the crystal's structure and ground state.", "The crystal lies 38 meV per atom above another structure of this formula, a measured one (COD 1544359) in space group P2_1/c."]}, "run_times": {"this_property": ["Our DFT code, r²SCAN single point, 13 runs: from 3 s (10 atoms, 4×4×4 k-mesh) to 20 s (20 atoms, 32 k-points) on 4 vCPUs (AMD EPYC), summing to 2.5 min.", "Our DFT code, r²SCAN single point, 25 runs (40 atoms, 16 k-points): 9 to 19 s each on 16 vCPUs (AMD EPYC), summing to 6.0 min.", "Our DFT code, r²SCAN DFPT permittivity and Born charges with their ground state (10 atoms, 4×4×4 k-mesh, further k-points of its own for the field's response): 8 s on 4 vCPUs (AMD EPYC).", "phonopy, phonon spectrum and thermal properties from given force constants (10 atoms): 3 s on 4 vCPUs (AMD EPYC).", "phonopy, phonon density of states from given force constants (10 atoms): 3 s on 4 vCPUs (AMD EPYC).", "phonopy, phonon dispersion from given force constants (10 atoms): 2 s on 4 vCPUs (AMD EPYC).", "Together these used 1.8 vCPU-hours."]}}